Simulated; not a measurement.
{"material": "amorphous Ti₄₈Lu₄₀Zr₁₂ oxide", "nominal_atomic_percent": {"Lu": 14.29, "O": 64.29, "Ti": 17.14, "Zr": 4.29}, "how_its_cells_were_made": "The learned potential PET-MAD-S 1.6 cooled 6 melts of about 98 atoms (starting temperature 3500 to 4400 K) at 77 to 97 K/ps, with its pressure corrected to DFT's, to 45% of their starting temperature, and then to 300 K in a few ps. VASP, in r²SCAN+rVV10 without spin, then relaxed each glass's atoms and volume at 0 K. Springs kept the hot anions from pairing. So fast a quench leaves more disorder than a real glass has, and the composition may really crystallise or unmix.", "cell": "Number 1 of 6. One cell's values scatter about the glass's.", "atoms_in_the_cell": {"Lu": 14, "O": 63, "Ti": 17, "Zr": 4}, "structure": {"method": "A learned potential's quench, last relaxed in r²SCAN+rVV10 by our DFT code.", "cubic_cell_side_angstrom": 10.594, "positions_angstrom": {"Lu": [[6.26, 1.89, 3.03], [2.26, 9.96, 9.68], [5.41, 3.18, 0.01], [10.45, 5.32, 5.6], [1.11, 1.3, 7.44], [10.42, 7.89, 7.39], [7.8, 5.04, 8.11], [0.33, 10.44, 3.15], [1.62, 7.33, 0.85], [10.43, 4.31, 2.43], [4.76, 1.68, 7.14], [5.01, 7.33, 1.44], [9.58, 2.09, 5.02], [2.61, 7.09, 4.11]], "O": [[8.79, 6.24, 9.58], [5.76, 6.05, 3.49], [8.81, 6.35, 6.76], [7.18, 7.11, 1.79], [3.91, 5.11, 8.13], [10.53, 3.11, 0.43], [7.37, 1.58, 4.97], [0.61, 8.58, 10.02], [3.07, 8.81, 5.27], [7.53, 0.4, 1.84], [1.29, 8.49, 2.84], [9.0, 9.01, 8.58], [6.31, 6.71, 8.26], [0.43, 0.55, 9.38], [10.34, 6.63, 1.57], [9.44, 2.37, 2.83], [0.58, 3.5, 4.63], [2.4, 0.86, 3.22], [3.69, 7.97, 7.94], [3.11, 4.14, 3.99], [9.35, 10.57, 4.69], [3.19, 0.48, 8.12], [8.24, 3.17, 9.41], [3.17, 6.16, 2.01], [5.97, 9.45, 9.4], [0.91, 5.81, 3.63], [5.81, 9.34, 1.33], [4.68, 10.41, 6.18], [4.97, 0.25, 3.65], [2.42, 0.89, 0.56], [0.38, 7.57, 5.28], [1.72, 3.3, 2.04], [8.55, 8.7, 0.53], [9.25, 8.79, 3.02], [8.92, 6.19, 4.05], [5.03, 1.18, 1.1], [7.16, 0.07, 7.16], [5.73, 5.3, 0.63], [3.92, 6.03, 5.54], [0.96, 5.79, 7.41], [5.15, 3.0, 5.28], [0.87, 1.05, 5.2], [8.33, 8.59, 6.14], [6.69, 2.95, 7.41], [2.78, 2.35, 6.22], [8.18, 0.62, 9.93], [7.07, 3.91, 3.78], [8.51, 4.95, 1.5], [6.36, 5.28, 6.02], [5.82, 1.51, 9.27], [4.16, 8.44, 3.14], [1.8, 5.73, 10.08], [7.08, 2.93, 1.29], [6.86, 9.06, 4.08], [9.48, 1.63, 7.29], [8.79, 3.9, 6.03], [10.13, 0.23, 1.18], [3.34, 3.55, 0.26], [4.97, 3.67, 2.47], [1.36, 9.51, 7.4], [3.26, 8.81, 0.64], [5.76, 8.0, 6.09], [1.67, 3.07, 8.84]], "Ti": [[7.96, 1.75, 8.31], [2.09, 4.91, 8.58], [6.32, 0.17, 10.58], [1.7, 2.55, 0.16], [6.79, 4.96, 2.14], [7.78, 10.22, 5.37], [4.92, 9.29, 4.66], [7.61, 9.13, 2.1], [4.83, 4.69, 4.53], [9.85, 9.88, 10.11], [10.33, 7.4, 3.5], [3.26, 4.3, 2.05], [3.17, 9.43, 6.96], [2.1, 2.34, 4.56], [4.72, 6.53, 7.26], [8.72, 6.71, 0.66], [7.06, 3.41, 5.58]], "Zr": [[7.1, 8.71, 7.96], [8.9, 2.02, 0.86], [7.41, 6.92, 5.19], [3.74, 10.43, 2.02]]}}, "density": {"method": "The volume that VASP's r²SCAN+rVV10 gave after the learned potential's quench.", "known_error": "It was 4% from the measured density (root mean square) in 45 oxide glasses and dense films.", "g_per_cm3": 6.48}, "thermal_conductivity": {"method": "Calculated by the harmonic theory of Allen and Feldman, in r²SCAN+rVV10 without spin, by our plane-wave PAW DFT code. That relaxed the cell's atoms again at its volume, to 0.003 eV/Å, and found its force constants by perturbation theory, at 500 eV and Γ. They were interpolated to 4×4×4 wavevectors, with the long-ranged forces of the Born charges. A mode's diffusivity sums its couplings to the others by the heat flux, and we gave that sum's delta function a Gaussian's standard deviation of 1.2 meV, which is four spacings of the lower half of the modes. The modes have Bose–Einstein statistics, and the structure is frozen at every temperature. Anharmonicity, the long free paths of sound waves, any electrons' heat and a film's interfaces are left out.", "known_error": "It usually reads low, and it failed its check on films. For about 55 bulk oxide glasses at room temperature, it gave a median 0.8 of the measured value, and 0.65 to 1.1 for eight in ten. About a quarter of those were measured as diffusivities, which we multiplied by our own heat capacities. For 19 oxide and nitride films the median was 0.8 too, but that range was 0.5 to 1.6, and it predicted the changes between one laboratory's films no better than assuming none. In–Zn and In–Ga–Zn oxides read 0.45 to 0.75, and no oxide of Hf or Zr could be checked. Other temperatures are nearly unchecked, and the cold values can be much lower still, as Si₃N₄'s was at 100 K.", "at_300_k_w_per_m_k": 0.858, "along_x_y_and_z_at_300_k_w_per_m_k": [0.835, 0.885, 0.853], "by_temperature_w_per_m_k": {"100 K": 0.384, "150 K": 0.557, "200 K": 0.691, "250 K": 0.788, "300 K": 0.858, "400 K": 0.945, "500 K": 0.994, "600 K": 1.02}}, "dielectric_response": {"method": "Perturbation theory in r²SCAN+rVV10 by our DFT code, on a shifted 2×2×2 mesh, with the ions' part from the harmonic modes at Γ. One soft mode can dominate that part in a cell.", "known_error": "These weren't themselves checked against measurements. In 356 oxide cells both constants were a median 2% above those of a method in VASP, whose static constant erred by about 25% against measured oxides. That one was 1.6 to 1.8 times too high for five of nine films with much La or Zr, and only 0.4 to 0.6 of the four highest measured constants, those of Nb₂O₅, SrTa₂O₆, LaLuO₃ and a bismuth borate.", "electronic_dielectric_constant": 4.82, "static_dielectric_constant": 25.6, "mean_born_charges_e": {"Lu": 3.9, "O": -2.5, "Ti": 4.83, "Zr": 5.23}}, "run_times": ["r²SCAN+rVV10 relaxation, perturbation theory with a field and Allen–Feldman sums in our DFT code (98 atoms): 672 s on 16 vCPUs (AMD EPYC)."]}